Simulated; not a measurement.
{"formula": "CoZnSn", "space_group": "Pnma", "property": "Bader charges", "method": {"name": "r²SCAN, with Bader's analysis of the density", "program": "our DFT code", "known_error": "In our tests on over 100 crystals, our DFT code's and VASP's mean charges of an element differed by 0.01 e in the median, and by about 0.3 e at most, in perchlorates, where our DFT code's match a calculation with all the electrons."}, "notes": ["A Bader charge is not an oxidation state: in a salt it's usually smaller, and in an alloy it also counts how the atoms share the space.", "Our own script averages the atoms' charges, and gives any maximum of the density on a bond between two like atoms of a non-metal or metalloid to those atoms.", "Electrons between the atoms, as in an electride, count as an atom's unless the density has a maximum there.", "The values leave out spin–orbit coupling.", "The remaining notes are on the crystal's structure and ground state.", "r²SCAN puts the magnetic metals Cr, Fe and Co too low in energy beside many of their compounds, so one that has been made can seem unstable, most of all where that element is among its competing phases. r²SCAN puts grey tin, the reference for Sn, about 0.1 eV per atom too far below white tin, the metal (against the real difference in Mehl et al., arXiv:2010.07168). So a metal's formation energy can be about 0.1 eV too high for each Sn atom, as our fit to measured intermetallics also finds, with a wide scatter. That changes its energy above the hull only where elemental Sn is a competing phase."], "caution": "The crystal's structure or ground state is in some doubt; see the notes after the results.", "values": {"mean_charges_e": {"Co": -0.38, "Zn": 0.17, "Sn": 0.21}, "mean_basin_volumes_Å3": {"Co": 13.4, "Zn": 14.9, "Sn": 21.9}}, "structure": {"cell": {"a": 8.157, "b": 4.166, "c": 5.91}, "sites": [["Co", "4c", 0.1107, 0.25, 0.002], ["Zn", "4c", 0.3659, 0.25, 0.248], ["Sn", "4c", 0.3628, 0.25, 0.7565]], "relaxed_in": "r²SCAN", "starting_structure": "a calculated one from the Alexandria database"}, "ground_state": {"method": "r²SCAN", "program": "our DFT code", "energy_above_hull_meV_per_atom": 81, "magnetic_order": "antiferromagnetic"}, "notes_on_the_results": {"notes": ["The remaining notes are on the crystal's structure and ground state.", "DFT often gives a metal weak moments that the real one lacks, so this one's may not be real."]}, "run_times": {"this_property": ["Our DFT code, r²SCAN single point with Bader charges (12 atoms, 420 k-points, spin-polarised): 1.8 min on 16 vCPUs (Intel Xeon)."]}}